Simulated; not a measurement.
{"formula": "CaCr4(PO4)4", "space_group": "P1", "property": "relaxed structure and formation energy", "method": {"name": "r²SCAN+U (U = 1 eV on Cr)", "program": "dft", "known_error": "On oxides and halides with a U in our tests, it missed measured formation enthalpies by 0.03 eV per atom and volumes by 1% on average. Its competing phases and elements may have used any of our builds. Put on one zero, their energies agreed within 0.13 meV per atom in nine of ten, but about one magnetic run in fifty ended in another state."}, "notes": ["A learned potential took the relaxation's first steps, and DFT finished it. No distortion of lower symmetry was looked for, except any that an order of spins or orbitals brings, so the crystal may be unstable against one.", "The hull is built from a list of measured and predicted phases of these elements, in the same method. Most of those were relaxed by a learned potential and then loosely by DFT, which in a few left the potential's cell as it was.", "The energies of the metals with a U, and of O₂, F₂ and Cl₂, each have a shift that is fitted to measured formation enthalpies.", "A label such as Cr1 counts that element's sites, in the structure's order.", "The formation energy is relative to fcc Ca, Cr's fitted energy, black P (measured enthalpies usually start from red P or else from white P, which lies higher) and O₂'s fitted energy.", "In our tests on oxides, the gap in r²SCAN with a U missed measured ones by 0.5 eV on average, and was about as often too wide as too narrow.", "r²SCAN+U can choose the wrong magnetic order, or give one to a crystal that really has none."], "caution": "Some of these results are doubtful; see the notes after them.", "values": {"formation_energy_eV_per_atom": -2.466, "energy_above_hull_meV_per_atom": 96, "band_gap_eV": 0.91, "gap_is_direct": true, "least_direct_gap_eV": 0.91, "density_g_per_cm3": 3.4, "volume_Å3_per_atom": 12.26, "magnetic_order": "ferrimagnetic", "kind_of_order_is_decided_in_this_method": true, "net_moment_μB_per_formula_unit": 0.0, "dimensions_of_bonding": 3, "is_polar": true, "nearest_neighbours_Å": {"P–O": 1.49, "Cr–O": 1.94, "Ca–O": 2.41}, "neighbours": {"Ca": "8 O at 2.41 to 2.58 Å", "Cr1 and Cr4": "6 O at 1.94 to 2.09 Å", "Cr2 and Cr3": "5 O (4 at 1.94 to 2.05 and 1 at 2.37 to 2.52 Å) [more O from 2.79 Å]", "P1, P2, P3 and P4": "4 O at 1.49 to 1.61 Å", "O1, O3, O5, O7, O11 and O14": "1 P at 1.53 to 1.58 Å, 1 Cr at 1.94 to 2.09 Å (P–O–Cr 94 to 150°) and 1 Ca at 2.41 to 2.58 Å", "O2, O6 and O9": "1 P at 1.55 to 1.56 Å and 2 Cr at 2.00 to 2.05 Å", "O4, O8, O10 and O13": "1 P at 1.49 to 1.52 Å and 1 Cr at 1.94 to 2.04 Å (P–O–Cr 133 to 159°)", "O12": "1 P at 1.61 Å, 2 Cr at 2.04 and 2.05 Å and 1 Ca at 2.54 Å", "O15": "1 P at 1.54 Å and 2 Cr at 2.02 and 2.37 Å", "O16": "1 P at 1.57 Å, 2 Cr at 1.99 and 2.52 Å and 1 Ca at 2.56 Å"}, "shortest_distances_of_other_pairs_Å": {"Cr–Cr": 3.03, "Ca–Cr": 3.14}, "lowest_mixture_of_other_formulas": [{"formula": "CaCr2O(PO4)2", "space_group": "Pnma", "share_of_atoms": 0.56, "formation_energy_eV_per_atom": -2.711, "structure_is_from": "the Materials Project"}, {"formula": "CrPO4", "space_group": "Imma", "share_of_atoms": 0.384, "formation_energy_eV_per_atom": -2.47, "structure_is_from": "the Materials Project"}, {"formula": "Cr2O3", "space_group": "R-3c", "share_of_atoms": 0.04, "formation_energy_eV_per_atom": -2.375, "structure_is_from": "the Materials Project"}, {"formula": "P", "share_of_atoms": 0.016}], "energy_above_that_mixture_meV_per_atom": 96}, "structure": {"cell": {"a": 5.5, "b": 6.345, "c": 9.272, "alpha": 76.23, "beta": 82.15, "gamma": 78.3}, "sites": [["Ca", "1a", 0.0188, -0.0084, 0.0037], ["Cr", "1a", 0.0778, 0.4803, 0.0365], ["Cr", "1a", 0.2644, 0.5852, 0.4144], ["Cr", "1a", 0.6192, 0.2815, 0.2408], ["Cr", "1a", 0.8066, 0.3785, 0.6111], ["P", "1a", 0.138, 0.1399, 0.3616], ["P", "1a", 0.2491, 0.2858, 0.7293], ["P", "1a", 0.6364, 0.587, 0.9134], ["P", "1a", 0.7413, 0.7222, 0.2857], ["O", "1a", 0.057, 0.1324, 0.7365], ["O", "1a", 0.1161, 0.4977, 0.6257], ["O", "1a", 0.1386, 0.1934, 0.1867], ["O", "1a", 0.2066, 0.8972, 0.4161], ["O", "1a", 0.2405, 0.3041, 0.8936], ["O", "1a", 0.3308, 0.2633, 0.3975], ["O", "1a", 0.3656, 0.6622, 0.9746], ["O", "1a", 0.5152, 0.2178, 0.6689], ["O", "1a", 0.5443, 0.6089, 0.2438], ["O", "1a", 0.6451, 0.5451, 0.7605], ["O", "1a", 0.6953, 0.9692, 0.2167], ["O", "1a", 0.7619, 0.3663, 0.023], ["O", "1a", 0.7439, 0.6643, 0.4541], ["O", "1a", 0.8254, 0.7331, 0.9257], ["O", "1a", 0.8827, 0.2387, 0.4317], ["O", "1a", 0.9986, 0.6379, 0.2032]], "relaxed_in": "r²SCAN+U (U = 1 eV on Cr)", "before_relaxation": {"source": "a calculated one from the Materials Project", "space_group": "P1", "cell": {"a": 5.65, "b": 6.461, "c": 9.423, "alpha": 76, "beta": 81.24, "gamma": 79.03}, "sites": [["Ca", "1a", 0, 0, 0], ["Cr", "1a", 0.0785, 0.4846, 0.0325], ["Cr", "1a", 0.249, 0.6007, 0.4074], ["Cr", "1a", 0.6327, 0.2741, 0.2509], ["Cr", "1a", 0.8071, 0.3759, 0.6141], ["P", "1a", 0.1346, 0.1476, 0.3597], ["P", "1a", 0.2446, 0.2887, 0.7273], ["P", "1a", 0.6392, 0.5837, 0.9158], ["P", "1a", 0.7486, 0.7215, 0.286], ["O", "1a", 0.0555, 0.1333, 0.7363], ["O", "1a", 0.1152, 0.4975, 0.6259], ["O", "1a", 0.1245, 0.2012, 0.1869], ["O", "1a", 0.2151, 0.9094, 0.4123], ["O", "1a", 0.2343, 0.3036, 0.8914], ["O", "1a", 0.3171, 0.2797, 0.3908], ["O", "1a", 0.3734, 0.6563, 0.9775], ["O", "1a", 0.5059, 0.2243, 0.6653], ["O", "1a", 0.5563, 0.603, 0.251], ["O", "1a", 0.648, 0.54, 0.7644], ["O", "1a", 0.6962, 0.9662, 0.2198], ["O", "1a", 0.7612, 0.3676, 0.0249], ["O", "1a", 0.7679, 0.6619, 0.452], ["O", "1a", 0.8245, 0.7332, 0.9234], ["O", "1a", 0.8821, 0.2327, 0.4355], ["O", "1a", 0.9997, 0.6491, 0.1964]]}}, "notes_on_the_results": {"notes": ["Through its 8 O, Ca shares faces with 2 Cr, edges with 1 Cr and 2 P, and corners with 2 Cr and 4 P. Through its 5 to 6 O, each Cr shares faces with 0 to 2 Ca, edges with 0 to 1 Ca, 0 to 1 Cr and 0 to 1 P, and corners with 0 to 1 Ca, 2 Cr (Cr–O–Cr 104 to 127°) and 4 to 5 P. Through its 4 O, each P shares edges with 0 to 1 Ca and 0 to 1 Cr, and corners with 0 to 3 Ca and 3 to 6 Cr.", "No other structure of this formula was found to lie lower.", "Occupations of the d shells' natural orbitals, out of 1 for each spin, with U = 1 eV on Cr: Cr1, majority 0.98 × 3, 0.30, 0.28 and minority 0.22, 0.21, 0.10, 0.09, 0.08; Cr2, majority 0.98 × 3, 0.95, 0.22 and minority 0.16, 0.07, 0.06, 0.05, 0.04; Cr3, majority 0.99 × 2, 0.98, 0.95, 0.22 and minority 0.16, 0.07, 0.06, 0.05, 0.04; Cr4, majority 0.98 × 2, 0.97, 0.28 × 2 and minority 0.22, 0.20, 0.10, 0.08, 0.07.", "The electrons with a U may settle in several states, and this is the lowest that a search found in this cell.", "The band gap is direct, at the zone-boundary point k = (0.5, 0.5, 0.5). Both edges of the gap belong to the spin of the positive moments. The conduction bands are as low at the zone-boundary point k = (0.5, 0.5, 0), to within 0.01 eV. Here k is in the reciprocal axes of the conventional cell."]}, "run_times": {"relaxation_and_ground_state": ["The learned potential PET-OMat, first guess at the structure, which DFT may not use (25 atoms): 21 s on 4 vCPUs (AMD EPYC).", "r²SCAN+U single point, 47 runs (spin-polarised): from 16 s (25 atoms, 32 k-points) to 79 s (50 atoms, 72 k-points) on 16 vCPUs, summing to 29 min.", "r²SCAN+U single point, 2 runs (25 atoms, 18 k-points, spin-polarised, light settings): 22 to 26 s each on 4 vCPUs (AMD EPYC).", "r²SCAN+U search for the lowest filling of the orbitals, 2 runs (25 atoms, 12 k-points, spin-polarised, light settings): 29 to 92 s each on 4 vCPUs (AMD EPYC).", "r²SCAN+U relaxation, 4 runs (spin-polarised): from 72 s (25 atoms, 72 k-points, 7 steps) to 89 s (50 atoms, 36 k-points, 7 steps) on 16 vCPUs (AMD EPYC), summing to 5.3 min.", "r²SCAN+U single point with band energies, 2 runs (25 atoms, 144 k-points, spin-polarised): 70 s (bands at 30 k-points) and 2.2 min (bands at 236 k-points) on 16 vCPUs (AMD EPYC).", "Together these used 10 vCPU-hours."]}}